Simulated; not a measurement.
{"material": "amorphous SiO₂/largely crystalline HfO₂ with an oxide layer of 50% Hg and 50% Sn", "family": "dipole layers between amorphous silica and largely crystalline hafnia", "design": {"dopant": "Hg", "codopant": "Sn", "share": 50}, "added_cations_1e14_per_cm2": {"Hg": 3.63, "Sn": 3.63}, "method": "Learned potentials made this structure. NEP89 quenched the two films, and PET-MAD relaxed them, and then, with every mass set to 25 u, melted the middle of the stack at 5000 K, held it at 3200 K for 4.5 ps, cooled it to 1400 K in 9 ps and then to 100 K, and relaxed it. r²SCAN at 500 eV (PAW, Γ point, dipole correction) then relaxed it for up to 12 steps, towards 0.12 eV/Å. Atoms tagged 0 stayed where the potentials put them, and those tagged 2 moved as one body. The undoped stacks' and crystalline oxides' values were calculated beforehand in the DFT code, with the same PAW files. A threshold shift is the vacuum step of a blank, which is the same stack with a layer of HfO₂, less this stack's.", "check_against_measurements": "This method missed its check: for six elements, differences between mean shifts were 0.32 V off, where 0.25 was allowed and predicting no change gives 0.44. That supports a large change's direction, and not its size. The other quantities are unchecked. No measured shift was compared for Hg. No measured shift was compared for Sn.", "limits": "There is no silicon channel, gate metal or fixed charge, and the layer was put at the interface by hand. The potentials have no explicit long-range electrostatics. PET-MAD's energies favour large dipoles more than r²SCAN's do, so it probably exaggerates differences between layers. The slab's free faces can set its gap. The melt's height is fixed by an assumed volume for each oxide, which the added thickness mostly repeats.", "note": "This is one small glass. Its step scatters from glass to glass by 0.6 to 1.2 V, depending on the layer, so only the mean of many is a prediction. A state's shares are as the DFT code divides it among the atoms, and another division would give other shares.", "zero_of_the_shifts": "The blank only adds HfO₂ to HfO₂, which should shift nothing, yet its vacuum step lies 0.26 ± 0.05 V from that of the stack with no layer, for an unknown cause. So the zero of these shifts is unsure by about that much, and those from the blank were mostly more negative than the measured ones.", "threshold_shift_of_all_cells_V": {"mean": -0.387, "standard_error": 0.074, "cells": 104, "mean_from_the_stack_with_no_layer": -0.126}, "r2SCAN": {"vacuum_step_hafnia_less_silica_eV": -2.167, "slab_gap_eV": 2.361, "highest_filled_state_shares": {"Si": 0.03, "O": 0.89, "Hf": 0.0, "Sn": 0.0, "Hg": 0.08}, "lowest_empty_state_shares": {"Si": 0.01, "O": 0.55, "Hf": 0.05, "Sn": 0.13, "Hg": 0.25}, "threshold_shift_V": 0.075, "largest_force_left_eV_per_angstrom": 0.325, "dopants": {"Hg": {"effective_coordination_number": 2.47, "oxygen_bond_angstrom": 2.076, "share_of_its_oxygens_on_Si": 0.2, "share_of_its_oxygens_on_Hf": 0.5}, "Sn": {"effective_coordination_number": 4.77, "oxygen_bond_angstrom": 2.01, "share_of_its_oxygens_on_Si": 0.37, "share_of_its_oxygens_on_Hf": 0.47}}, "Si_O_Si_bridges": 43, "oxygens_on_one_Si": 10, "O_O_bonds": 0}, "structure_from_the_learned_potentials": {"cell_angstrom": [10.5, 10.5, 29.0], "elements": "Si O Si Si Si O O O O Si O O Si O O O O O Si O O Si O O Si Si O Si O Si O O O O Si O O Si O Si O O O Si Si O Si Si Si O Si O O O Si O O O O O O O O Si O O O O O Si O O O Hf Hf Hf Hf Hf Hf O Hf O Hf O O O O O Hf Hf O O O O Hf O O O Hf O O O O O Hf O O O O Hf Hf Hf Hf O O O O O O O O Hf O Hf O O O Hf O O O O Hf O O O O Hf O Hf O O Hf O O Sn O Hg Sn Sn Hg O Hg Hg O O Sn O O O O O O O", "tags": "11110110001110111110001100100110001001000111100100111100011001000011011112122121111121212221122221111212121121221211221111211221112211222222122211111111111111111111", "positions_angstrom": [[8.164, 9.117, 11.946], [7.638, 0.13, 11.675], [4.549, 8.337, 10.211], [2.168, 7.107, 9.411], [8.864, 7.868, 6.276], [3.473, 5.365, 12.186], [1.28, 5.883, 10.113], [5.533, 2.681, 6.613], [7.373, 4.471, 5.973], [2.384, 2.802, 8.829], [2.634, 0.399, 15.357], [9.436, 4.47, 10.176], [4.926, 5.793, 11.615], [10.433, 10.126, 8.504], [4.559, 9.955, 10.373], [8.735, 1.326, 9.665], [8.092, 8.315, 10.506], [3.369, 1.754, 9.613], [7.404, 7.598, 9.203], [9.747, 3.645, 5.324], [7.304, 3.575, 8.417], [9.928, 2.061, 5.704], [6.149, 5.272, 12.544], [1.327, 2.456, 14.173], [4.35, 5.27, 8.733], [6.373, 3.944, 7.123], [1.607, 0.112, 12.837], [0.784, 9.171, 7.492], [3.167, 4.187, 8.614], [0.488, 9.471, 13.34], [0.466, 4.082, 12.19], [6.188, 0.344, 5.594], [8.029, 0.079, 7.44], [1.421, 7.861, 8.177], [0.497, 4.438, 10.583], [2.064, 2.247, 7.365], [4.922, 0.519, 7.947], [8.266, 1.873, 14.894], [10.311, 8.581, 6.355], [8.949, 4.845, 6.106], [3.718, 6.763, 8.812], [9.762, 9.097, 12.371], [8.107, 7.399, 15.527], [8.426, 4.695, 8.945], [4.702, 0.825, 9.516], [1.906, 10.106, 6.808], [2.13, 1.106, 6.232], [7.509, 1.446, 10.734], [5.07, 1.144, 6.447], [5.334, 5.141, 7.464], [0.056, 3.351, 13.619], [7.264, 8.524, 13.15], [7.036, 2.925, 14.645], [7.558, 5.991, 9.365], [7.746, 10.481, 5.834], [3.649, 1.097, 5.648], [9.071, 6.394, 5.601], [5.086, 5.059, 10.158], [2.073, 5.965, 15.603], [9.815, 1.931, 7.333], [0.899, 1.515, 5.233], [9.338, 2.274, 13.682], [9.45, 4.824, 7.663], [9.256, 0.728, 8.272], [8.181, 7.773, 7.761], [7.981, 8.925, 5.394], [0.096, 10.429, 14.649], [6.065, 1.505, 10.007], [8.751, 1.072, 5.117], [1.448, 0.852, 14.33], [5.845, 8.095, 9.153], [1.145, 3.187, 9.778], [3.599, 1.404, 18.311], [7.059, 9.203, 23.454], [7.126, 10.266, 19.724], [8.809, 6.619, 22.355], [5.307, 1.367, 22.353], [3.675, 5.034, 19.813], [5.307, 6.616, 22.356], [1.754, 6.373, 20.226], [7.114, 5.109, 19.721], [5.287, 1.082, 20.239], [8.74, 2.434, 18.327], [4.6, 2.315, 12.597], [1.806, 10.498, 23.824], [8.854, 3.827, 19.917], [0.062, 5.21, 21.876], [2.153, 3.624, 16.696], [0.058, 9.206, 23.455], [1.807, 6.617, 22.36], [0.054, 10.46, 21.871], [1.859, 1.116, 20.211], [1.874, 3.877, 19.699], [3.556, 10.455, 21.869], [0.058, 3.953, 23.457], [7.059, 2.48, 22.065], [1.805, 2.804, 23.88], [5.268, 6.392, 20.186], [3.722, 5.22, 16.396], [10.372, 3.809, 17.952], [1.638, 9.153, 19.712], [8.809, 8.055, 23.882], [10.19, 4.545, 14.672], [5.307, 10.496, 23.825], [5.432, 2.512, 18.704], [0.059, 7.736, 22.065], [8.806, 1.112, 20.215], [1.425, 8.472, 16.714], [8.806, 10.496, 23.829], [3.574, 10.365, 19.67], [8.809, 1.368, 22.354], [3.558, 9.203, 23.453], [0.045, 10.436, 19.785], [1.808, 8.057, 23.883], [8.907, 9.252, 19.225], [7.052, 3.665, 18.194], [7.06, 10.453, 21.869], [3.557, 7.729, 22.067], [4.416, 7.296, 16.196], [0.144, 1.245, 18.281], [4.857, 9.411, 14.694], [5.307, 7.721, 18.166], [0.057, 2.488, 22.062], [1.802, 2.461, 18.328], [5.088, 4.68, 15.125], [7.059, 7.73, 22.066], [8.805, 5.246, 23.826], [1.848, 7.638, 18.437], [8.842, 6.327, 20.197], [6.828, 6.386, 18.151], [5.308, 2.804, 23.879], [3.554, 5.203, 21.873], [10.462, 5.09, 19.739], [7.653, 0.37, 14.791], [7.055, 5.204, 21.871], [3.557, 2.48, 22.066], [5.306, 5.245, 23.829], [3.556, 3.952, 23.456], [8.809, 2.804, 23.882], [1.805, 1.369, 22.351], [0.266, 6.3, 17.966], [5.308, 8.055, 23.88], [7.058, 3.952, 23.454], [1.808, 5.247, 23.836], [3.575, 9.079, 18.002], [6.214, 3.358, 12.935], [5.039, 7.418, 11.466], [8.721, 7.805, 17.597], [0.594, 4.895, 16.372], [6.907, 9.07, 15.074], [4.695, 0.612, 13.589], [5.378, 3.81, 20.217], [6.74, 5.849, 15.319], [2.35, 6.743, 13.052], [7.012, 1.14, 18.314], [3.474, 6.402, 18.269], [3.151, 8.966, 15.864], [6.477, 8.996, 17.089], [2.834, 8.191, 10.419], [8.861, 2.195, 16.351], [7.571, 2.791, 11.607], [5.448, 9.121, 19.687], [4.22, 4.022, 18.034], [1.376, 8.241, 13.937]]}, "structure_after_r2SCAN": {"cell_angstrom": [10.5, 10.5, 29.0], "elements": "Si O Si Si Si O O O O Si O O Si O O O O O Si O O Si O O Si Si O Si O Si O O O O Si O O Si O Si O O O Si Si O Si Si Si O Si O O O Si O O O O O O O O Si O O O O O Si O O O Hf Hf Hf Hf Hf Hf O Hf O Hf O O O O O Hf Hf O O O O Hf O O O Hf O O O O O Hf O O O O Hf Hf Hf Hf O O O O O O O O Hf O Hf O O O Hf O O O O Hf O O O O Hf O Hf O O Hf O O Sn O Hg Sn Sn Hg O Hg Hg O O Sn O O O O O O O", "tags": "11110110001110111110001100100110001001000111100100111100011001000011011112122121111121212221122221111212121121221211221111211221112211222222122211111111111111111111", "positions_angstrom": [[8.268, 9.239, 11.786], [7.404, 0.113, 11.578], [4.606, 8.418, 10.205], [2.219, 7.155, 9.382], [8.864, 7.868, 6.276], [3.976, 5.475, 12.601], [1.355, 5.917, 10.055], [5.533, 2.681, 6.613], [7.373, 4.471, 5.973], [2.384, 2.802, 8.829], [3.159, 0.309, 14.975], [9.46, 4.561, 10.186], [5.192, 5.898, 11.614], [10.433, 10.126, 8.504], [4.626, 10.025, 10.38], [8.701, 1.297, 9.661], [8.135, 8.35, 10.418], [3.335, 1.756, 9.639], [7.398, 7.61, 9.171], [9.747, 3.645, 5.324], [7.304, 3.575, 8.417], [9.928, 2.061, 5.704], [6.625, 5.443, 12.221], [1.798, 2.25, 13.785], [4.35, 5.27, 8.733], [6.373, 3.944, 7.123], [1.985, -0.2, 12.54], [0.784, 9.171, 7.492], [3.167, 4.187, 8.614], [0.618, 9.42, 12.958], [0.826, 4.134, 12.015], [6.188, 0.344, 5.594], [8.029, 0.079, 7.44], [1.421, 7.861, 8.177], [0.551, 4.493, 10.454], [2.064, 2.247, 7.365], [4.922, 0.519, 7.947], [8.835, 1.907, 14.646], [10.311, 8.581, 6.355], [8.949, 4.845, 6.106], [3.718, 6.763, 8.812], [9.841, 9.634, 11.99], [8.966, 7.585, 15.288], [8.424, 4.711, 8.948], [4.702, 0.882, 9.506], [1.906, 10.106, 6.808], [2.13, 1.106, 6.232], [7.459, 1.488, 10.699], [5.07, 1.144, 6.447], [5.334, 5.141, 7.464], [0.579, 3.272, 13.377], [7.681, 8.491, 13.1], [7.529, 2.854, 14.548], [7.527, 5.999, 9.345], [7.746, 10.481, 5.834], [3.649, 1.097, 5.648], [9.071, 6.394, 5.601], [5.046, 5.116, 10.18], [2.872, 6.023, 15.258], [9.815, 1.931, 7.333], [0.899, 1.515, 5.233], [9.78, 2.321, 13.369], [9.45, 4.824, 7.663], [9.256, 0.728, 8.272], [8.181, 7.773, 7.761], [7.981, 8.925, 5.394], [0.533, 10.308, 14.385], [6.009, 1.67, 9.992], [8.751, 1.072, 5.117], [1.911, 0.631, 13.977], [5.848, 8.131, 9.108], [1.063, 3.201, 9.631], [4.439, 1.472, 17.872], [7.9, 9.302, 23.032], [7.922, 10.313, 19.252], [9.65, 6.718, 21.933], [6.147, 1.467, 21.93], [4.506, 5.074, 19.394], [6.148, 6.716, 21.934], [2.587, 6.448, 19.819], [7.973, 5.17, 19.312], [6.12, 1.181, 19.801], [9.573, 2.487, 17.957], [4.897, 2.679, 12.83], [2.646, 10.597, 23.401], [9.693, 3.904, 19.55], [0.903, 5.31, 21.454], [3.016, 3.67, 16.296], [0.899, 9.305, 23.033], [2.648, 6.717, 21.937], [0.895, 10.559, 21.448], [2.696, 1.206, 19.788], [2.744, 3.942, 19.269], [4.396, 10.554, 21.446], [0.899, 4.053, 23.034], [7.899, 2.58, 21.642], [2.646, 2.903, 23.458], [6.082, 6.48, 19.762], [4.565, 5.339, 15.975], [11.229, 3.836, 17.599], [2.42, 9.221, 19.284], [9.65, 8.154, 23.46], [10.866, 4.463, 14.485], [6.148, 10.595, 23.403], [6.273, 2.603, 18.252], [0.899, 7.835, 21.642], [9.618, 1.188, 19.783], [2.3, 8.412, 16.262], [9.646, 10.596, 23.407], [4.42, 10.473, 19.292], [9.65, 1.467, 21.932], [4.399, 9.303, 23.031], [0.864, 10.508, 19.382], [2.648, 8.157, 23.461], [9.748, 9.313, 18.891], [7.915, 3.747, 17.81], [7.9, 10.553, 21.447], [4.398, 7.829, 21.645], [5.368, 7.392, 15.89], [0.981, 1.284, 17.856], [5.642, 9.716, 14.676], [6.13, 7.739, 17.937], [0.898, 2.587, 21.64], [2.627, 2.494, 17.912], [6.018, 4.868, 14.743], [7.899, 7.83, 21.643], [9.645, 5.345, 23.404], [2.637, 7.67, 18.066], [9.696, 6.413, 19.771], [7.674, 6.451, 17.765], [6.148, 2.903, 23.457], [4.394, 5.302, 21.451], [11.299, 5.14, 19.352], [8.318, 0.39, 14.594], [7.896, 5.304, 21.449], [4.397, 2.58, 21.643], [6.146, 5.344, 23.407], [4.397, 4.051, 23.034], [9.65, 2.904, 23.46], [2.646, 1.469, 21.929], [1.098, 6.33, 17.586], [6.149, 8.154, 23.457], [7.898, 4.051, 23.032], [2.648, 5.346, 23.413], [4.402, 9.136, 17.69], [6.592, 3.637, 12.998], [5.146, 7.526, 11.452], [9.624, 7.895, 17.292], [1.44, 4.914, 16.022], [7.6, 9.148, 14.978], [5.289, 0.919, 13.61], [6.197, 3.883, 19.79], [7.669, 6.029, 15.005], [2.403, 6.705, 12.833], [7.831, 1.227, 17.891], [4.267, 6.456, 17.862], [4.027, 9.08, 15.65], [7.343, 9.136, 17.033], [2.901, 8.246, 10.379], [9.628, 2.246, 16.006], [7.696, 2.788, 11.592], [6.228, 9.188, 19.425], [5.112, 4.14, 17.573], [0.842, 7.859, 13.195]]}, "run_times": ["melt and quench of 2 cells with the learned potential PET-MAD, 64 runs (164 atoms): 2,399 to 5,592 s each on 4 vCPUs (AMD EPYC, Intel Xeon).", "r²SCAN relaxation, 123 runs (164 atoms): 128 to 1,615 s each on 16 vCPUs (AMD EPYC, Intel Xeon).", "HSE06 single point, 4 runs (164 atoms): 412 to 1,012 s each on 16 vCPUs (AMD EPYC, Intel Xeon)."]}